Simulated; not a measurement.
{"material": "amorphous Sb₅₀S₂₇Te₂₃", "family": "infrared chalcogenide glasses", "design": {"base": "Sb", "second": "Te", "second_percent": 23, "third": "S", "third_percent": 27, "fourth": null, "fourth_percent": 0}, "nominal_atomic_percent": {"S": 27.0, "Sb": 50.0, "Te": 23.0}, "method": "One cell of this glass, which learned potentials quenched from the melt and DFT then relaxed. One cell's values scatter about the glass's. The melts were cooled under a load, which was chosen to bring six trial glasses near their measured densities. So fast a quench leaves more disorder than a real glass has, and the composition may really crystallise or unmix. The cells were relaxed in r²SCAN+rVV10 at one k-point, without spin, first by VASP and then more tightly by our DFT code, which moved this cell's atoms by up to 0.53 Å. The density, the neighbours, the spectrum and HSE06's levels are our DFT code's, of the cells as it left them. The moduli, the formation energy and any dielectric constant are VASP's, of the cells as VASP had left them. A cell counts as relaxed if no force is over 0.15 eV/Å. A learned potential proposes how the ions follow a strain or a field, and directions in which it slides are pinned. That can leave one cell's modulus a fifth too high. The moduli are Voigt's averages, an upper bound. Neighbours are counted within 0.4 Å of the sum of their covalent radii but not across four-membered rings, and their means are over the atoms. The mean bond length averages each kind of bond's median. The formation energy is from the elements' crystals and molecules, whose runs had their own cutoff and k-meshes, with no correction. The electrons' responses are plain r²SCAN's. The spectrum is our DFT code's, of independent electrons on a 2×2×2 mesh, with the empty bands raised by HSE06's shift. Tauc's line is fitted where α is 100,000 to 400,000 per cm. The index is at 1550 nm, from that spectrum alone. The index leaves out the defects' absorption, below the Tauc gap or under 0.25 eV in r²SCAN. From that cut up to the foot of the range of Tauc's fit, or to 0.2 eV above the cut if that is higher, ε₂ is capped by a curve of Tauc's form, (1 − cut/E)², which is scaled to meet the spectrum there, so that ε₂ falls to zero with no step. That shape is a choice. The cut, and the share of ε₂ that the cap keeps, are the whole glass's. A nearly gapless cell's index can be a fifth from the others'. In plain r²SCAN this cell's gap is 0.69 eV at Γ, but 0.44 eV on the spectrum's mesh, so a gap at Γ overstates its band gap.", "check_against_measurements": {"summary": "Against measurements on chalcogenide films and glasses, this method's mean error, and its root-mean-square error in a change, were: density 3% low and 4% (32 cases, and 1 with no value); Young's modulus 14% low and 20% (32 cases); index 7% high and 11% (18 cases); dielectric constant κ 4% high and 24% (8 cases, and 2 with no value); Tauc gap 22% low and 29% (27 cases). Over amorphous materials of all sorts, they were 1% high and 2% for 50 bond lengths, and 1% high and 13% for 53 coordination numbers. Between like materials the Tauc gap did no better than predicting no change. There were too few cases to judge dielectric constant κ. No formation energy or thermal conductivity was compared. The check didn't have the cap on the spectrum, or our DFT code's relaxation, spectra and levels, so the errors with those are untested.", "properties": {"density": {"bar": "met", "least_change_taken_as_resolved": "10%"}, "Young's modulus": {"bar": "missed, with an error in a change of 20%, against a bar of 13% and 44% for predicting no change", "least_change_taken_as_resolved": "22%"}, "refractive index": {"bar": "missed, with an error in a change of 11%, against a bar of 3.5% and 22% for predicting no change", "least_change_taken_as_resolved": "13%"}, "mean bond length": {"bar": "missed, with an error in a change of 2.7% among films, against a bar of 2% and 22% for predicting no change", "least_change_taken_as_resolved": "4%"}, "mean coordination number": {"bar": "missed, with an error in a change of 13% (15% among films), against a bar of 10% and 69% for predicting no change", "least_change_taken_as_resolved": "17%"}}, "failed": {"Tauc gap, between like materials": "an error in a change of 29%, against a bar of 9% and 24% for predicting no change"}}, "atoms_in_the_cell": {"S": 27, "Sb": 50, "Te": 23}, "density_g_per_cm3": 5.306, "youngs_modulus_gpa": null, "mean_coordination": 2.58, "mean_bond_length_angstrom": 2.73, "formation_energy_ev_per_atom": -0.059, "refractive_index": 4.364, "tauc_gap_ev": 0.717, "bulk_modulus_gpa": null, "shear_modulus_gpa": null, "hse06_gap_between_levels_at_gamma_ev": 0.921, "failures": ["It gave no response to a field. As VASP had left it, its Born charges missed their sum rule by over 0.1 e an atom, as a stalled run's can, and it is left out."], "structure_from_the_learned_potential": {"cubic_cell_side_angstrom": 14.43, "positions_angstrom": {"S": [[2.601, 4.769, 10.479], [6.701, 6.001, 3.596], [0.764, 4.212, 13.673], [0.535, 9.059, 14.042], [7.052, 9.492, 3.467], [7.107, 7.486, 9.015], [5.914, 14.236, 10.141], [0.458, 3.848, 7.904], [13.22, 0.65, 8.88], [9.273, 10.272, 7.287], [12.464, 6.496, 7.524], [0.235, 8.041, 9.573], [5.152, 10.238, 10.712], [9.37, 7.027, 5.63], [8.946, 12.103, 10.858], [11.656, 3.928, 9.794], [10.724, 10.051, 3.687], [8.297, 3.014, 1.185], [9.081, 5.126, 12.549], [13.521, 1.248, 12.45], [5.421, 7.07, 12.353], [7.721, 2.415, 8.056], [6.899, 0.195, 13.567], [14.074, 0.226, 5.142], [14.214, 0.867, 1.371], [6.021, 3.872, 11.005], [9.396, 7.096, 1.541]], "Sb": [[6.711, 1.293, 1.999], [7.036, 9.023, 7.099], [8.956, 9.577, 1.909], [6.933, 8.677, 11.218], [1.738, 2.325, 0.962], [2.072, 11.135, 0.327], [0.323, 8.776, 6.991], [10.193, 5.546, 7.533], [1.538, 1.691, 5.78], [14.313, 4.328, 10.213], [7.795, 13.152, 8.916], [4.832, 13.408, 12.877], [4.846, 2.046, 9.782], [11.387, 13.644, 2.71], [10.075, 5.357, 3.313], [2.664, 12.08, 4.731], [3.059, 5.264, 12.948], [6.474, 6.878, 1.271], [3.764, 6.484, 8.992], [12.344, 11.038, 8.475], [7.328, 3.872, 6.118], [0.49, 12.453, 8.441], [8.2, 4.023, 10.023], [11.204, 13.126, 10.129], [8.999, 11.597, 5.157], [2.614, 8.958, 10.081], [11.34, 8.554, 5.704], [13.007, 9.465, 1.056], [0.542, 1.438, 10.512], [3.163, 8.185, 12.959], [12.847, 13.269, 12.675], [3.4, 0.412, 4.015], [13.589, 4.881, 5.956], [12.939, 1.651, 3.315], [5.624, 11.248, 8.343], [13.927, 5.633, 0.981], [13.044, 9.541, 10.831], [2.502, 10.604, 7.453], [8.578, 12.767, 13.846], [5.229, 0.617, 6.216], [11.148, 3.795, 12.397], [13.958, 12.159, 1.473], [5.83, 11.429, 2.323], [10.07, 7.629, 12.808], [3.18, 9.928, 2.755], [14.263, 11.802, 4.357], [6.486, 4.215, 14.399], [4.302, 5.632, 4.018], [10.911, 1.558, 8.944], [2.022, 6.44, 6.694]], "Te": [[6.243, 10.608, 14.106], [10.8, 0.24, 14.299], [1.062, 12.127, 11.152], [10.932, 13.479, 5.767], [3.513, 1.524, 12.239], [5.964, 12.348, 5.566], [11.138, 10.461, 13.535], [4.641, 3.315, 1.964], [7.822, 1.48, 4.684], [0.615, 9.003, 3.837], [9.234, 1.695, 11.344], [12.66, 6.493, 12.772], [10.583, 8.162, 10.07], [8.441, 12.998, 2.33], [12.483, 6.761, 3.715], [3.62, 13.708, 0.984], [11.666, 3.898, 1.256], [1.069, 4.01, 3.144], [4.532, 3.836, 6.42], [11.113, 3.351, 5.873], [4.156, 8.058, 5.747], [3.504, 7.004, 1.389], [2.733, 0.206, 7.897]]}}, "structure_relaxed_by_dft": {"cubic_cell_side_angstrom": 14.572, "positions_angstrom": {"S": [[2.502, 4.855, 10.529], [6.757, 5.872, 3.506], [0.708, 4.668, 13.616], [0.505, 8.649, 14.19], [7.195, 9.345, 3.384], [7.119, 7.737, 9.146], [6.387, 0.058, 10.454], [0.436, 3.92, 8.039], [13.289, 0.775, 9.056], [9.294, 10.55, 7.476], [12.554, 6.552, 7.557], [0.141, 8.004, 9.639], [4.997, 10.381, 10.76], [9.457, 7.148, 5.723], [9.005, 12.2, 10.821], [11.667, 3.978, 9.869], [10.899, 10.005, 3.603], [8.219, 3.105, 1.086], [9.121, 5.17, 12.724], [13.447, 1.332, 12.688], [5.57, 7.187, 12.421], [7.812, 2.463, 8.165], [6.921, 0.232, 13.813], [14.319, 0.368, 5.43], [0.46, 0.67, 1.764], [6.056, 3.924, 11.072], [9.599, 7.085, 1.325]], "Sb": [[6.892, 1.315, 2.128], [7.057, 9.331, 7.282], [9.152, 9.527, 1.864], [6.892, 8.973, 11.311], [1.756, 2.672, 1.058], [2.282, 11.293, 0.453], [0.301, 8.757, 7.128], [10.247, 5.616, 7.561], [1.763, 1.767, 5.889], [14.221, 4.475, 10.271], [7.871, 13.287, 8.921], [4.982, 13.571, 12.868], [4.971, 1.997, 9.851], [11.781, 13.644, 2.787], [10.321, 5.298, 2.963], [2.598, 12.329, 4.913], [3.032, 5.335, 12.939], [6.44, 6.763, 1.191], [3.717, 6.582, 9.141], [12.443, 11.213, 8.535], [7.489, 3.922, 6.21], [0.379, 12.633, 8.682], [8.249, 4.059, 10.159], [11.223, 13.242, 10.209], [9.085, 11.581, 5.234], [2.453, 8.978, 10.259], [11.516, 8.467, 5.573], [13.17, 9.594, 0.931], [0.307, 1.621, 10.743], [3.395, 8.23, 13.235], [12.908, 13.423, 12.808], [3.5, 0.4, 4.037], [13.675, 4.842, 6.078], [13.38, 1.483, 3.407], [5.57, 11.517, 8.487], [14.038, 6.329, 0.487], [13.03, 9.564, 10.832], [2.371, 10.63, 7.801], [8.652, 13.008, 14.055], [5.314, 0.554, 6.272], [11.192, 3.81, 12.632], [14.271, 12.24, 1.299], [6.032, 11.29, 2.307], [9.941, 7.685, 12.833], [3.17, 10.166, 3.042], [14.423, 11.967, 4.248], [6.261, 4.096, 14.517], [4.4, 5.693, 4.158], [10.965, 1.639, 9.028], [2.085, 6.523, 6.784]], "Te": [[6.506, 10.647, 14.214], [10.755, 0.359, 0.412], [0.726, 12.328, 11.493], [10.888, 13.664, 5.668], [3.615, 1.442, 12.31], [6.108, 12.44, 5.578], [11.266, 10.51, 13.585], [4.627, 3.122, 2.122], [8.048, 1.57, 4.758], [0.633, 9.192, 3.912], [9.354, 1.729, 11.509], [12.561, 6.65, 12.642], [10.578, 8.249, 10.056], [8.415, 12.884, 2.299], [12.679, 6.679, 3.704], [3.658, 13.712, 0.832], [11.989, 3.934, 1.127], [1.117, 4.094, 3.322], [4.676, 3.853, 6.431], [11.251, 3.36, 5.986], [4.257, 8.096, 5.832], [3.561, 6.967, 1.342], [2.929, 0.033, 7.918]]}}, "structure_as_vasp_had_left_it": {"cubic_cell_side_angstrom": 14.553, "positions_angstrom": {"S": [[2.515, 4.828, 10.563], [6.795, 5.936, 3.545], [0.688, 4.602, 13.698], [0.446, 8.659, 14.287], [7.173, 9.428, 3.456], [7.11, 7.705, 9.148], [6.372, 0.046, 10.447], [0.478, 3.903, 8.022], [13.293, 0.751, 8.898], [9.283, 10.498, 7.429], [12.576, 6.536, 7.597], [0.186, 8.012, 9.659], [5.039, 10.367, 10.793], [9.442, 7.133, 5.796], [9.03, 12.176, 10.8], [11.682, 3.914, 9.887], [10.854, 10.022, 3.686], [8.304, 3.047, 1.113], [9.124, 5.137, 12.696], [13.419, 1.293, 12.53], [5.48, 7.166, 12.44], [7.792, 2.449, 8.156], [6.855, 0.218, 13.815], [14.309, 0.326, 5.177], [0.097, 0.905, 1.448], [6.037, 3.914, 11.057], [9.552, 7.092, 1.389]], "Sb": [[6.917, 1.301, 2.175], [7.029, 9.302, 7.267], [9.1, 9.587, 1.881], [6.891, 8.894, 11.332], [1.709, 2.732, 0.971], [2.175, 11.308, 0.455], [0.322, 8.736, 7.108], [10.257, 5.626, 7.645], [1.735, 1.742, 5.774], [14.264, 4.418, 10.27], [7.876, 13.277, 8.91], [4.917, 13.556, 12.844], [4.976, 1.997, 9.814], [11.707, 13.765, 2.652], [10.245, 5.319, 3.04], [2.663, 12.287, 4.899], [3.033, 5.333, 12.984], [6.494, 6.797, 1.217], [3.732, 6.54, 9.142], [12.423, 11.146, 8.503], [7.482, 3.916, 6.196], [0.388, 12.584, 8.533], [8.233, 4.054, 10.131], [11.247, 13.215, 10.179], [9.115, 11.627, 5.224], [2.504, 8.977, 10.24], [11.485, 8.488, 5.649], [13.084, 9.593, 1.046], [0.347, 1.53, 10.616], [3.304, 8.248, 13.23], [12.909, 13.372, 12.776], [3.556, 0.397, 3.993], [13.669, 4.837, 6.08], [13.229, 1.671, 3.31], [5.569, 11.494, 8.514], [13.94, 6.294, 0.578], [13.069, 9.574, 10.846], [2.424, 10.608, 7.717], [8.587, 12.965, 13.973], [5.313, 0.557, 6.281], [11.175, 3.728, 12.568], [14.159, 12.261, 1.448], [6.008, 11.367, 2.371], [9.966, 7.645, 12.831], [3.149, 10.116, 3.001], [14.414, 12.013, 4.401], [6.379, 4.109, 14.526], [4.417, 5.645, 4.105], [10.948, 1.593, 8.959], [2.09, 6.481, 6.777]], "Te": [[6.509, 10.591, 14.278], [10.792, 0.327, 0.132], [0.781, 12.284, 11.352], [10.997, 13.608, 5.72], [3.591, 1.465, 12.269], [6.075, 12.412, 5.6], [11.226, 10.49, 13.61], [4.706, 3.12, 2.11], [8.081, 1.535, 4.794], [0.619, 9.164, 3.935], [9.304, 1.715, 11.473], [12.587, 6.597, 12.63], [10.593, 8.245, 10.056], [8.52, 12.855, 2.271], [12.633, 6.69, 3.756], [3.574, 13.719, 0.82], [11.9, 3.961, 1.182], [1.158, 4.064, 3.318], [4.665, 3.823, 6.423], [11.243, 3.343, 6.044], [4.243, 8.064, 5.799], [3.576, 6.946, 1.36], [2.884, 0.05, 7.874]]}}, "notes_on_the_results": {"why_null": "Values of youngs_modulus_gpa, bulk_modulus_gpa and shear_modulus_gpa that aren't known to be sound are left out."}, "run_times": ["melt and quench on a learned NEP in LAMMPS, and an anneal on PET-MAD-S 1.6, 6 runs (100 atoms): 946 to 1,312 s each on 4 vCPUs (AMD EPYC).", "r²SCAN+rVV10 relaxation in our DFT code, 6 runs (100 atoms): 57 to 284 s each on 8 vCPUs (AMD EPYC).", "r²SCAN optical spectrum and HSE06 levels in our DFT code, 6 runs (100 atoms): 106 to 354 s each on 16 vCPUs (AMD EPYC, Intel Xeon)."]}